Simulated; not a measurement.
{"formula": "B3N3H3Br3", "space_group": "Pnma", "property": "orbital make-up of the electronic states", "method": {"name": "r²SCAN+rVV10, with Löwdin's projections of the states", "program": "our DFT code", "known_error": "In our tests on 61 crystals, our DFT code and VASP agreed within 0.05 eV on a centre and 1 point on a share nine times in ten, but another choice of orbitals often changes a share by 10 to 60% of itself, and typically moves a centre by 0.1 eV, or by 0.3 for an early metal's d and 0.7 for a metal's p."}, "notes": ["Our DFT code projects the states on free atoms' orbitals, made orthogonal by Löwdin's method, and our own script averages over energy, so counts and shares are approximate.", "A shell's centre is the mean energy of the middle 80% of its filled states, over all its element's atoms, and its marks are the means around their 10% and 90% points. Its count includes its share of the bonds, so a formally empty shell has one too.", "What a shell has below the lowest energy that is counted, as in the 2s bands of N, O and F, is left out, so its count can be short.", "Energies are from the valence-band top, and states are counted down to −12 eV. A shell may have gaps between its marks, so its centre is a mean and needn't be a level. Weight in a distant band can pull a mark far out, and the centre too.", "The shares of the highest filled and the lowest empty state are means over any states that are degenerate with them. Those within 0.3 eV can differ, since a flatter band nearby can outweigh that state.", "The rest of the states lies in shells that aren't named, such as most elements' outer s, or in no orbital, as between the atoms.", "These states are calculated without spin–orbit coupling, which would split Br 4p.", "The remaining notes are on the crystal's structure and ground state.", "In a crystal of molecules, the gap in r²SCAN+rVV10 was typically 35 to 45% narrower than by G₀W₀ in our tests."], "structure": {"cell": {"a": 14.022, "b": 13.737, "c": 4}, "sites": [["B", "4c", 0.0562, 0.25, 0.0559], ["B", "8d", 0.0749, 0.6599, 0.2123], ["N", "4c", 0.382, 0.25, 0.7984], ["N", "8d", 0.0124, 0.1606, 0.9674], ["H", "4c", 0.3195, 0.25, 0.9255], ["H", "8d", 0.0444, 0.0971, 0.0312], ["Br", "4c", 0.1752, 0.25, 0.3085], ["Br", "8d", 0.1363, 0.5394, 0.3443]], "relaxed_in": "r²SCAN+rVV10", "starting_structure": "a measured one from the Crystallography Open Database"}, "values": {"filled_shells": {"B 2p": {"electrons_per_atom": 1.4, "centre_eV": -3.63, "lower_mark_eV": -6.2, "upper_mark_eV": -1.5}, "N 2p": {"electrons_per_atom": 4.2, "centre_eV": -4.35, "lower_mark_eV": -7.8, "upper_mark_eV": -0.5}, "H 1s": {"electrons_per_atom": 0.5, "centre_eV": -6.1, "lower_mark_eV": -8.2, "upper_mark_eV": -3.9}, "Br 4p": {"electrons_per_atom": 5.2, "centre_eV": -1.35, "lower_mark_eV": -3.8, "upper_mark_eV": -0.2}}, "shares_within_0.3_eV_of_the_valence_band_top_percent": {"Br 4p": 71, "N 2p": 27, "B 2p": 1, "the rest": 1}, "shares_within_0.3_eV_of_the_conduction_band_bottom_percent": {"B 2p": 68, "N 2p": 16, "Br 4p": 5, "H 1s": 1, "the rest": 11}, "shares_of_the_highest_filled_state_percent": {"Br 4p": 81, "N 2p": 18, "B 2p": 1, "the rest": 1}, "shares_of_the_lowest_empty_state_percent": {"B 2p": 69, "N 2p": 16, "Br 4p": 4, "the rest": 11}}, "ground_state": {"method": "r²SCAN+rVV10", "program": "our DFT code", "energy_above_hull_meV_per_atom": 70, "magnetic_order": "none"}, "run_times": {"this_property": ["Our DFT code, r²SCAN+rVV10 single point with density of states (48 atoms, 54 k-points, 224-point k-mesh for the density of states): 65 s on 16 vCPUs (AMD EPYC)."]}}